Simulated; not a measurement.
{"formula": "Mn2Pd5Si", "space_group": "Pbam", "property": "relaxed structure and formation energy", "method": {"name": "r²SCAN", "program": "dft", "known_error": "On magnetic metals in our tests, it missed measured formation enthalpies by 0.08 eV per atom and volumes by 2% on average. Its competing phases and elements may have used any of our builds. Put on one zero, their energies agreed within 0.13 meV per atom in nine of ten, but about one magnetic run in fifty ended in another state."}, "notes": ["A learned potential took the relaxation's first steps, and DFT finished it. No distortion of lower symmetry was looked for, except any that an order of spins or orbitals brings, so the crystal may be unstable against one.", "The hull is built from a list of measured and predicted phases of these elements, in the same method. Most of those were relaxed by a learned potential and then loosely by DFT, which in a few left the potential's cell as it was.", "In our tests the cohesive energies of 22 transition metals missed by 0.4 eV per atom on average, and a compound carries its elements' errors in proportion.", "The states at the Fermi level are averaged over about 0.1 eV.", "A label such as Pd1 counts that element's sites, in the structure's order.", "Our list of phases has no other structure of this formula, so none was compared.", "r²SCAN can give a metal moments that are too large, or that the real one lacks, and can choose the wrong order."], "structure": {"cell": {"a": 5.402, "b": 10.522, "c": 4.079}, "sites": [["Mn", "4g", 0.1691, 0.142, 0], ["Pd", "2b", 0, 0, 0.5], ["Pd", "4g", 0.1783, 0.3982, 0], ["Pd", "4h", 0.0757, 0.7338, 0.5], ["Si", "2d", 0, 0.5, 0.5]], "relaxed_in": "r²SCAN", "before_relaxation": {"source": "a calculated one from the Alexandria database", "space_group": "Pbam", "cell": {"a": 5.469, "b": 10.554, "c": 4.097}, "sites": [["Mn", "4g", 0.1704, 0.1417, 0], ["Pd", "2b", 0, 0, 0.5], ["Pd", "4g", 0.1805, 0.3978, 0], ["Pd", "4h", 0.0777, 0.7347, 0.5], ["Si", "2d", 0, 0.5, 0.5]]}}, "values": {"formation_energy_eV_per_atom": -0.564, "energy_above_hull_meV_per_atom": 12, "cohesive_energy_eV_per_atom": 4.52, "band_gap_eV": 0.0, "states_at_fermi_level_per_eV_per_atom": 0.22, "unenhanced_sommerfeld_coefficient_mJ_per_K2_per_mol_of_atoms": 0.52, "density_g_per_cm3": 9.6, "volume_Å3_per_atom": 14.49, "magnetic_order": "antiferromagnetic", "kind_of_order_is_decided_in_this_method": true, "net_moment_μB_per_formula_unit": 0.0, "dimensions_of_bonding": 3, "is_polar": false, "nearest_neighbours_Å": {"Pd–Si": 2.49, "Mn–Pd": 2.64}, "neighbours": {"Mn": "10 Pd at 2.64 to 2.78 Å and 2 Si at 3.10 Å", "Pd1": "4 Mn at 2.69 Å, 2 Si at 2.70 Å and 6 Pd (2 at 2.83 and 4 at 2.89 Å) [cuboctahedron]", "Pd2": "2 Si at 2.50 Å, 4 Mn (1 at 2.68, 2 at 2.70 and 1 at 2.78 Å) and 7 Pd at 2.82 to 2.99 Å", "Pd3": "1 Si at 2.49 Å, 4 Mn (2 at 2.64 and 2 at 2.76 Å) and 7 Pd at 2.72 to 2.99 Å", "Si": "8 Pd (2 at 2.49, 4 at 2.50 and 2 at 2.70 Å) and 4 Mn at 3.10 Å [distorted cuboctahedron]"}, "shortest_distances_of_other_pairs_Å": {"Mn–Mn": 3.5}, "lowest_mixture_of_other_formulas": [{"formula": "MnPd", "space_group": "P4/mmm", "share_of_atoms": 0.5, "formation_energy_eV_per_atom": -0.544, "structure_is_from": "the Materials Project"}, {"formula": "Pd3Si", "space_group": "Pnma", "share_of_atoms": 0.5, "formation_energy_eV_per_atom": -0.608, "structure_is_from": "the Materials Project"}], "energy_above_that_mixture_meV_per_atom": 12}, "notes_on_the_results": {"notes": ["The formation energy is relative to antiferromagnetic δ-Mn (lower in r²SCAN than its usual form), fcc Pd (ferromagnetic in r²SCAN, unlike the real metal; the moments lower that metal by about 10 meV per Pd atom) and diamond Si.", "The relaxed crystal is itself among the listed phases, one from Alexandria.", "Its electrons could fill whole bands, but these overlap the next by at least 1.00 eV."]}, "run_times": {"relaxation_and_ground_state": ["The learned potential PET-OMat, first guess at the structure, which DFT may not use (16 atoms): 7 s on 4 vCPUs (Intel Xeon).", "r²SCAN single point (16 atoms, 48 k-points, spin-polarised): 26 s on 4 vCPUs (AMD EPYC).", "r²SCAN single point, 17 runs (spin-polarised): from 14 s (16 atoms, 192 k-points, light settings) to 54 s (16 atoms, 378 k-points) on 16 vCPUs, summing to 9.1 min.", "r²SCAN relaxation, 3 runs (16 atoms, spin-polarised): from 25 s (180 k-points, 5 steps) to 55 s (378 k-points, 4 steps) on 16 vCPUs (AMD EPYC), summing to 1.8 min.", "r²SCAN single point with band energies (16 atoms, 378 k-points, bands at 183 k-points, spin-polarised): 62 s on 16 vCPUs (AMD EPYC).", "Together these used 3.2 vCPU-hours."]}}